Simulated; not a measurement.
{"formula": "Tl3Y2NpS6", "space_group": "C2/m", "property": "magnetic ordering temperature, exchange couplings and magnons", "method": {"name": "r²SCAN+rVV10 fit to collinear orders' energies, with a classical Monte Carlo", "program": "The DFT code and UppASD 6.0.2", "known_error": "Our tests had too few crystals with such spins to give its error."}, "notes": ["These values belong to the calculated collinear order, which may well not be the real one, and another order would have others.", "The couplings are from the energies of collinear orders, with the relaxed crystal held. 10 runs were made, in cells of up to 24 atoms. The k-meshes have 16 to 20 points.", "The Curie–Weiss temperature is much rougher than an ordering temperature, and can have the wrong sign where couplings compete.", "With the same couplings, quantum spins S would have mean-field and Curie–Weiss temperatures (S + 1)/S times as large as these classical ones.", "The remaining notes are on the crystal's structure and ground state.", "A partly filled 5f shell has several states in r²SCAN, and a calculation can end in one that is up to 0.1 eV per atom above the lowest, with another gap and another ranking of the magnetic orders.", "The ground state's moments on neptunium are the spins alone, without the orbital moments that spin–orbit coupling brings. The real moments on neptunium, and their order, may be quite different, or they may vanish.", "r²SCAN puts the filled 5f levels of neptunium too high and the empty ones too low, so the real gap may be much wider than r²SCAN's.", "With spin–orbit coupling a gap in r²SCAN+rVV10 is usually too narrow, so it needn't be nearer the real one than the gap without.", "r²SCAN+rVV10 can choose the wrong magnetic order, or give one to a crystal that really has none."], "caution": "Some of these results are doubtful; see the notes after them.", "values": {"neel_temperature_K": null}, "structure": {"cell": {"a": 6.995, "b": 12.112, "c": 7.785, "beta": 107.41}, "sites": [["Tl", "2a", 0, 0, 0], ["Tl", "4g", 0, 0.3343, 0], ["Y", "4h", 0, 0.1667, 0.5], ["Np", "2d", 0, 0.5, 0.5], ["S", "4i", 0.2272, 0, 0.7001], ["S", "8j", 0.2368, 0.3302, 0.7013]], "relaxed_in": "r²SCAN+rVV10", "starting_structure": "a calculated one from the Alexandria database"}, "ground_state": {"method": "r²SCAN+rVV10", "program": "dft", "energy_above_hull_meV_per_atom": 4, "magnetic_order": "antiferromagnetic"}, "notes_on_the_results": {"notes": ["The fit is too poor for any of the figures below to be given as a value. Such a misfit comes from couplings of more than two spins, from orbitals that are filled differently in different orders, or from longer couplings than could be fitted.", "They are fitted to E = −Σ J e·e over pairs of unit vectors, so a positive J favours parallel spins. There are 4 couplings, out to 8.8 Å, which take in those of longer bonds. Of the couplings, 1 is too small to tell from none, and taken as none. The fit misses the energies by 0.15 meV per spin, where those energies span 2.5 meV per spin. The spins are Np 4.0 μB, by the orders' net moments. Spin–orbit coupling is left out, and the functional describes the f moments of Np badly, so what follows may be far from the truth.", "The chief couplings in meV, each with the first atom's number of such neighbours and how their spins lie: Np–Np −0.64 (2 at 6.99 Å, opposed), −0.41 (4 at 6.99 Å, half opposed), −0.19 (2 at 7.79 Å, parallel).", "All of one atom's couplings add up to: Np +0.89 meV. In such a sum each counts as positive where it favours this order. In the model, parallel spins lie 2.1 meV per spin above this order, with the structure held.", "Cooled in UppASD, the model ends in a spiral or canted state, 0.51 meV per spin below this order. That gain is 53.5% of the cooled state's energy. In that state the Np–Np pairs at 6.99 Å that are parallel in this order have a mean cosine of −0.31, and the Np–Np pairs at 6.99 Å that are opposed in this order have a mean cosine of −0.57.", "In a classical Monte Carlo (UppASD) the cooled state orders at 3.8 K, against 7.3 K in mean field. That state isn't the collinear order that was calculated. The Curie–Weiss temperature is −13 K for these classical spins."]}, "run_times": {"this_property": ["r²SCAN+rVV10 single point, 10 runs (24 atoms, spin-polarised): from 42 s (20 k-points) to 14 min (18 k-points) on 16 vCPUs (Intel Xeon), summing to 34 min.", "UppASD, classical Heisenberg Monte Carlo temperature scan with the model's ground state (2 spins and 8 couplings per cell, supercells of some thousands of spins): 58 s on 16 vCPUs (AMD EPYC).", "Together these used 9.4 vCPU-hours."]}}